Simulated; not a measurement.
{"formula": "La2Ru3", "space_group": "Fdd2", "property": "Bader charges", "method": {"name": "r²SCAN, with Bader's analysis of the density", "program": "our DFT code", "known_error": "In our tests on over 100 crystals, our DFT code's and VASP's mean charges of an element differed by 0.01 e in the median, and by about 0.3 e at most, in perchlorates, where our DFT code's match a calculation with all the electrons."}, "notes": ["Sites are numbered by element in the order of the structure's list, and are given only where an element's atoms differ by 0.05 e or more.", "A Bader charge is not an oxidation state: in a salt it's usually smaller, and in an alloy it also counts how the atoms share the space.", "Our own script averages the atoms' charges, and gives any maximum of the density on a bond between two like atoms of a non-metal or metalloid to those atoms.", "Electrons between the atoms, as in an electride, count as an atom's unless the density has a maximum there."], "caution": "The crystal's structure or ground state is in some doubt; see the notes after the results.", "values": {"mean_charges_e": {"La": 1.32, "Ru": -0.88}, "charges_of_unlike_sites_e": {"Ru1": -0.74, "Ru2": -0.95}, "mean_basin_volumes_Å3": {"La": 22.5, "Ru": 22.2}}, "structure": {"cell": {"a": 10.444, "b": 15.145, "c": 5.643}, "sites": [["La", "16b", 0.0842, 0.2045, 0], ["Ru", "8a", 0, 0, 0.268], ["Ru", "16b", 0.094, 0.1288, 0.4605]], "relaxed_in": "r²SCAN", "starting_structure": "a calculated one from the Alexandria database"}, "ground_state": {"method": "r²SCAN", "program": "our DFT code", "energy_above_hull_meV_per_atom": 27, "magnetic_order": "none"}, "notes_on_the_results": {"notes": ["The remaining notes are on the crystal's structure and ground state.", "Another structure of this formula, one from Alexandria in space group Cmce, lies 14 meV per atom below the crystal."]}, "run_times": {"this_property": ["Our DFT code, r²SCAN single point with Bader charges (10 atoms, 480 k-points): 98 s on 4 vCPUs (Intel Xeon)."]}}